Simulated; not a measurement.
{"formula": "TmTc2", "space_group": "P6_3/mmc", "property": "relaxed structure and formation energy", "method": {"name": "r²SCAN", "program": "our DFT code", "known_error": "On compounds of trivalent lanthanides with 4f in the core in our tests, it missed measured volumes by 1.5% and five formation enthalpies by 0.1 eV per atom on average. Its competing phases and elements may have used one too. Put on one zero, their energies agreed within 0.13 meV per atom in nine of ten, but about one magnetic run in fifty ended in another state."}, "notes": ["A learned potential took the relaxation's first steps, and DFT finished it. No distortion of lower symmetry was looked for, except any that an order of spins or orbitals brings, so the crystal may be unstable against one.", "The hull is built from a list of measured and predicted phases of these elements, in the same method. Most of those were relaxed by a learned potential and then loosely by DFT, which in a few left the potential's cell as it was.", "The density takes Tc's mass number as 98.", "The states at the Fermi level are averaged over about 0.1 eV.", "A label such as Tc1 counts that element's sites, in the structure's order.", "The formation energy is relative to hcp Tm (taken without spin, though weak 5d moments would lower it by about 25 meV per atom) and hcp Tc.", "Our list of phases has no other structure of this formula, so none was compared.", "Tm is calculated as trivalent, with its 4f electrons held in the core, so their moment and levels are left out. Its PAW file is pslibrary's, regenerated with an added f projector that was set by agreement with VASP.", "Holding 4f in the core leaves false steps in formation energy from one lanthanide to the next. The energy above the hull mostly cancels these steps. A frozen 4f shell overstates the lanthanides' contraction. In our r²SCAN tests against measured cells, insulators' volumes were typically 2% too large with Pr or Nd and 1 to 2% too small with Dy to Tm, against 0.5% too large with Y, La or Lu.", "Technetium has no stable isotope, so this crystal is radioactive."], "structure": {"cell": {"a": 5.306, "c": 8.769}, "sites": [["Tm", "4f", "1/3", "2/3", 0.0626], ["Tc", "2a", 0, 0, 0], ["Tc", "6h", 0.8284, 0.6568, 0.25]], "relaxed_in": "r²SCAN", "before_relaxation": {"source": "a calculated one from the Materials Project", "space_group": "P6_3/mmc", "cell": {"a": 5.309, "c": 8.771}, "sites": [["Tm", "4f", "1/3", "2/3", 0.0629], ["Tc", "2a", 0, 0, 0], ["Tc", "6h", 0.8282, 0.6564, 0.25]]}}, "values": {"formation_energy_eV_per_atom": -0.28, "energy_above_hull_meV_per_atom": 0, "band_gap_eV": 0.0, "states_at_fermi_level_per_eV_per_atom": 1.11, "unenhanced_sommerfeld_coefficient_mJ_per_K2_per_mol_of_atoms": 2.61, "density_g_per_cm3": 11.33, "volume_Å3_per_atom": 17.82, "magnetic_order_without_4f_moments": "none", "dimensions_of_bonding": 3, "is_polar": false, "nearest_neighbours_Å": {"Tc–Tc": 2.57, "Tm–Tc": 3.11}, "neighbours": {"Tm": "12 Tc (3 at 3.11 and 9 at 3.12 Å) and 4 Tm (3 at 3.25 and 1 at 3.29 Å)", "Tc1": "6 Tc at 2.70 Å and 6 Tm at 3.11 Å [icosahedron]", "Tc2": "6 Tc (2 at 2.57, 2 at 2.70 and 2 at 2.73 Å) and 6 Tm at 3.12 Å [icosahedron]"}, "lowest_mixture_of_other_formulas": [{"formula": "Tm6Tc23", "space_group": "Fm-3m", "share_of_atoms": 0.767, "formation_energy_eV_per_atom": -0.093, "structure_is_by_analogy": true}, {"formula": "Tm3Tc", "space_group": "Pnma", "share_of_atoms": 0.233, "formation_energy_eV_per_atom": -0.163, "structure_is_by_analogy": true}], "energy_above_that_mixture_meV_per_atom": -171}, "notes_on_the_results": {"notes": ["The relaxed crystal is itself among the listed phases, one from the Materials Project, and the Materials Project or the COD lists a sample in its space group.", "No lower state came from starting with parallel or opposed spins."]}, "run_times": {"relaxation_and_ground_state": ["The learned potential PET-OMat, first guess at the structure, which DFT may not use (12 atoms): 9 s on 4 vCPUs (AMD EPYC).", "Our DFT code, r²SCAN single point, 13 runs (12 atoms): from 13 s (192 k-points, light settings) to 45 s (196 k-points, spin-polarised, light settings) on 4 vCPUs (AMD EPYC), summing to 5.7 min.", "Our DFT code, r²SCAN single point, 4 runs (spin-polarised, light settings): from 20 s (12 atoms, 196 k-points) to 38 s (24 atoms, 96 k-points) on 16 vCPUs (AMD EPYC), summing to 2.0 min.", "Our DFT code, r²SCAN relaxation, 2 runs (12 atoms, 4 steps): 8 s (245 k-points) and 12 s (600 k-points) on 16 vCPUs (AMD EPYC).", "Our DFT code, r²SCAN single point with band energies (12 atoms, 320 k-points, bands at 112 k-points): 11 s on 16 vCPUs (AMD EPYC).", "Together these used 63 vCPU-minutes."]}}